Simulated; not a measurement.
{"formula": "Au6GaSi", "space_group": "P-1", "property": "Bader charges", "method": {"name": "r²SCAN, with Bader's analysis of the density", "program": "our DFT code", "known_error": "In our tests on over 100 crystals, our DFT code's and VASP's mean charges of an element differed by 0.01 e in the median, and by about 0.3 e at most, in perchlorates, where our DFT code's match a calculation with all the electrons."}, "notes": ["Sites are numbered by element in the order of the structure's list, and are given only where an element's atoms differ by 0.05 e or more.", "A Bader charge is not an oxidation state: in a salt it's usually smaller, and in an alloy it also counts how the atoms share the space.", "Our own script averages the atoms' charges, and gives any maximum of the density on a bond between two like atoms of a non-metal or metalloid to those atoms.", "Electrons between the atoms, as in an electride, count as an atom's unless the density has a maximum there.", "The values leave out spin–orbit coupling."], "values": {"mean_charges_e": {"Au": -0.31, "Ga": 0.76, "Si": 1.09}, "charges_of_unlike_sites_e": {"Au1": -0.29, "Au2": -0.3, "Au3": -0.34}, "mean_basin_volumes_Å3": {"Au": 20.3, "Ga": 13.2, "Si": 11.5}}, "structure": {"cell": {"a": 5.382, "b": 5.732, "c": 5.868, "alpha": 60.86, "beta": 71.24, "gamma": 70.47}, "sites": [["Au", "2i", 0.0091, 0.7437, 0.5001], ["Au", "2i", 0.2622, 0.5312, 0.9408], ["Au", "2i", 0.4899, 0.0161, 0.7424], ["Ga", "1a", 0, 0, 0], ["Si", "1h", 0.5, 0.5, 0.5]], "relaxed_in": "r²SCAN", "starting_structure": "a calculated one from the Alexandria database"}, "ground_state": {"method": "r²SCAN", "program": "our DFT code", "energy_above_hull_meV_per_atom": 102, "magnetic_order": "none"}, "run_times": {"this_property": ["Our DFT code, r²SCAN single point with Bader charges (8 atoms, 648 k-points): 11 s on 16 vCPUs (AMD EPYC)."]}}